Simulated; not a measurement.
{"formula": "Na5HF4", "space_group": "R-3m", "property": "spin–orbit splittings at the band edges", "method": {"name": "r²SCAN with spin–orbit coupling", "program": "dft", "known_error": "In our tests on 11 semiconductors with no atom heavier than tellurium, r²SCAN's split-off energies were typically 5% under the measured ones (in Carrier and Wei, arXiv:cond-mat/0403409), while its gaps are usually too narrow, and its spin splittings have had only one test against measurement (Sakano et al., arXiv:1205.3005)."}, "notes": ["The bands, and so the gap, were made self-consistent with spin–orbit coupling, with no atom moved.", "The crystal has an inversion, which with time reversal keeps every level twofold, so no band's spins are split.", "Coordinates of k are in the reciprocal axes of the conventional cell.", "The remaining notes are on the crystal's structure and ground state.", "The gap in r²SCAN is typically 20 to 30% too narrow, by our tests."], "values": {"r²SCAN_gap_without_the_coupling_eV": 4.12, "r²SCAN_gap_with_the_coupling_eV": 4.12, "valence_top_at": "near k = (0.33, 0.33, 0)", "conduction_bottom_at": "zone-boundary point k = (0, 0, 1.5)", "valence_spin_splitting_meV": 0, "valence_spin_splitting_coefficient_α_eV_Å": 0, "conduction_spin_splitting_meV": 0, "conduction_spin_splitting_coefficient_α_eV_Å": 0}, "structure": {"cell": {"a": 3.27, "c": 40.074}, "sites": [["Na", "3a", 0, 0, 0], ["Na", "6c", 0, 0, 0.2014], ["Na", "6c", 0, 0, 0.3992], ["H", "3b", 0, 0, 0.5], ["F", "6c", 0, 0, 0.0988], ["F", "6c", 0, 0, 0.3004]], "relaxed_in": "r²SCAN", "starting_structure": "a calculated one from the Alexandria database"}, "ground_state": {"method": "r²SCAN", "program": "dft", "energy_above_hull_meV_per_atom": 3, "magnetic_order": "none"}, "notes_on_the_results": {"notes": ["Without the coupling, neither edge is a threefold level that lies clear of the other bands, so no split-off energy is given."]}, "run_times": {"this_property": ["r²SCAN+SOC single point with band energies (10 atoms, 100 k-points, with a search for the band edges over many further k-points): 10 s on 16 vCPUs (Intel Xeon)."]}}